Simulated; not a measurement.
{"formula": "UCm4O10", "space_group": "I4/m", "property": "magnetic ground state among collinear orders", "method": {"name": "r²SCAN", "program": "dft", "known_error": "On compounds of Ce, Yb and the actinides in our tests, it told rightly whether a magnet has a net moment or is an antiferromagnet in 29 of 41, and gave moments to 30 of 43 that have no magnetic order."}, "notes": ["The moments are spins alone, and a site's is that within a sphere whose radius is about 0.4 of its atom's shortest bond.", "A label such as O1 counts that element's sites, in the structure's order.", "The values with spin–orbit coupling rest on a further run, with no atom moved and the spins started along c. All the others leave it out.", "The polarisation is averaged over about 0.1 eV.", "Nearly all the compounds of Cm from which the hull is built are copies of like elements' compounds, so a missing competing phase is likelier than usual.", "A partly filled 5f shell has several states in r²SCAN, and a calculation can end in one that is up to 0.1 eV per atom above the lowest, with another gap and another ranking of the magnetic orders.", "The moments on curium are the spins alone, without the orbital moment, which opposes the spin and is usually as large or larger. The real moments on curium, and their order, may be quite different, or they may vanish.", "r²SCAN can choose the wrong magnetic order in a metal."], "caution": "Some of these results are doubtful; see the notes after them.", "structure": {"cell": {"a": 8.56, "c": 5.422}, "sites": [["U", "2a", 0, 0, 0], ["Cm", "8h", 0.1987, 0.4015, 0], ["O", "4d", 0, 0.5, 0.25], ["O", "16i", 0.0976, 0.1887, 0.2375]], "relaxed_in": "r²SCAN", "starting_structure": "a guess, made by putting other elements into another crystal's structure, with its cell estimated from like compounds, by learned potentials and a fit to DFT's volumes"}, "values": {"magnetic_order": "ferromagnetic", "kind_of_order_is_decided_in_this_method": true, "net_moment_μB_per_formula_unit": 26.0, "magnetisation_T": 1.53, "site_moments_μB": {"U": 0.22, "Cm": 6.11, "O1": -0.08, "O2": -0.07}, "spin_polarisation_at_fermi_level_percent": 100, "whole_band_gap_of_the_insulating_spin_eV": 2.91, "with_spin_orbit": {"sizes_of_spin_moments_μB": {"U": 0.21, "Cm": 5.9}, "net_spin_moment_μB_per_formula_unit": 25.28}, "without_it_on_the_same_k_points": {"sizes_of_spin_moments_μB": {"U": 0.22, "Cm": 6.11}, "net_spin_moment_μB_per_formula_unit": 26.0}, "list_of_orders": [{"order": "parallel spins", "energy_meV_per_magnetic_atom": 0}, {"order": "spins opposed in none of the Cm–Cm pairs at 3.80 Å, half at 3.82 Å, none at 3.84 Å and half at 3.85 Å", "energy_meV_per_magnetic_atom": 17.1}, {"order": "spins opposed in all of the Cm–Cm pairs at 3.80 Å, half at 3.82 Å, none at 3.84 Å and half at 3.85 Å", "energy_meV_per_magnetic_atom": 18.1}, {"order": "spins opposed in none of the Cm–Cm pairs at 3.80 Å, none at 3.82 Å, half at 3.84 Å and half at 3.85 Å", "energy_meV_per_magnetic_atom": 18.5}]}, "ground_state": {"method": "r²SCAN", "program": "dft", "energy_above_hull_meV_per_atom": 0}, "notes_on_the_results": {"notes": ["By their coarse meshes of k-points, the list's energies can be several meV off.", "This is the lowest state found from ten collinear starts. The list's distances and energies, per Cm, are from rougher runs with fewer k-points, on the structure relaxed from parallel spins. With the two compared states relaxed and with the full k-points, the best other state of short period (spins opposed in all of the pairs at 3.80 Å, half at 3.82 Å, none at 3.84 Å and half at 3.85 Å) lies 17.0 meV per Cm higher. An order that turns over less often, as with two layers up and two down, or unevenly, as with one spin in four, lies closer to parallel spins, at +16.0 meV per Cm with the full k-points, but isn't counted as the best other state. The list leaves out further states, from +21 up.", "The ground state's Fermi level lies about 0.7 eV below a gap of about 0.8 eV, with 2 holes between them for every 15 atoms. It is a half-metal, with its gap in the minority spin. r²SCAN puts the filled 5f levels of uranium and curium too high and the empty ones too low, which can close a gap, and then makes its magnetic order and spin polarisation unreliable. Such salts are usually insulators, so the real crystal may well have a gap."]}}